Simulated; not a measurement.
{"formula": "MnAsO4", "space_group": "Cc", "property": "effective masses", "method": {"name": "r²SCAN+U without spin–orbit coupling or phonons, as the bare bands' conductivity masses, averaged over each edge's carriers at 300 K", "program": "The DFT code and BoltzTraP2 26.3.1", "known_error": "We have no test on magnets, whose masses depend strongly on the functional and the U."}, "notes": ["A carrier's mass is the harmonic mean over directions.", "The distance to the next band is the least at one k-point, among the states within 0.1 eV of the edge.", "A density-of-states mass is that of one band with both spins which would hold as many carriers.", "The moments are held in their order, which a real crystal may have lost at 300 K. Another order, even of nearly the same energy, can halve or double a heavy mass.", "These masses can depend strongly on the U, and with the same U two codes differed by a quarter in one of our tests. Real carriers in such a crystal may hop as small polarons, which are left out.", "Coordinates of k are in the reciprocal axes of the conventional cell.", "The remaining notes are on the crystal's structure and ground state.", "In our tests on oxides, the gap in r²SCAN with a U missed measured ones by 0.5 eV on average, and was about as often too wide as too narrow.", "r²SCAN+U can choose the wrong magnetic order, or give one to a crystal that really has none."], "caution": "Some of these results are doubtful; see the notes after them.", "structure": {"cell": {"a": 5.625, "b": 10.005, "c": 5.531, "beta": 119.83}, "sites": [["Mn", "4a", 0, 0.1232, 0], ["As", "4a", 0.0616, 0.3552, 0.583], ["O", "4a", 0.1459, 0.2948, 0.3396], ["O", "4a", 0.1754, 0.2274, 0.8325], ["O", "4a", 0.3534, 0.458, 0.7132], ["O", "4a", 0.3611, 0.0488, 0.1658]], "relaxed_in": "r²SCAN+U (U = 1.7 eV on Mn)", "starting_structure": "a calculated one from the Alexandria database"}, "values": {"electron_mass_mₑ": 2.0, "electron_masses_by_direction_mₑ": {"at 3° from a": 0.75, "at 3° from the normal to the ab plane": 15, "along b": 16}, "electron_density_of_states_mass_mₑ": 4.8, "effective_density_of_conduction_states_at_300_K_per_cm3": 2.6e+20, "conduction_bottom_at": "near k = (0.54, 0.01, −0.66)", "distance_to_the_next_conduction_band_of_its_spin_eV": 0.0, "distance_to_the_conduction_bottom_of_the_other_spin_eV": 0.26, "hole_mass_mₑ": 2.5, "hole_masses_by_direction_mₑ": {"at 11° from the normal to the ab plane": 1.3, "along b": 3.5, "at 11° from a": 6.4}, "hole_density_of_states_mass_mₑ": 2.7, "effective_density_of_valence_states_at_300_K_per_cm3": 1.1e+20, "valence_top_at": "near k = (0.24, 1, −0.09)", "distance_to_the_next_valence_band_of_its_spin_eV": 0.29, "distance_to_the_valence_top_of_the_other_spin_eV": 1.1}, "ground_state": {"method": "r²SCAN+U", "program": "dft", "energy_above_hull_meV_per_atom": 72, "magnetic_order": "ferromagnetic", "kind_of_order_is_decided_in_this_method": false}, "notes_on_the_results": {"notes": ["HSE06 puts the conduction bottom at Γ, so the electrons' masses may differ from these.", "The gap of these bands, 1.48 eV, is well under HSE06's, 2.84, but HSE06 can overstate the gaps of such compounds, so either may be the nearer.", "The remaining notes are on the crystal's structure and ground state.", "The crystal's relaxation began in space group I4_1md with 12 atoms in the primitive cell, and didn't keep that symmetry.", "The crystal lies 72 meV per atom above another structure of this formula, a measured one (COD 4344916) in space group P2_1/c.", "The gap depends on the magnetic order: on the k-points of the final runs in r²SCAN+U, an order with opposed spins at +4.3 meV per Mn has a gap about 0.4 eV wider than the given order's."]}, "run_times": {"this_property": ["r²SCAN+U single point with band energies, 6 runs (12 atoms, 288 k-points, spin-polarised): from 19 s (bands at 2 k-points) to 80 s (bands at 320 k-points) on 16 vCPUs (Intel Xeon), summing to 4.7 min.", "BoltzTraP2, band interpolation and Boltzmann transport (12 atoms, 5 bands, 635 irreducible k-points): 13 s on 4 vCPUs (AMD EPYC).", "Together these used 76 vCPU-minutes."]}}